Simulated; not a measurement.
{"formula": "NbFe4Ru", "space_group": "F-43m", "property": "electric field gradients and quadrupole couplings", "method": {"name": "r²SCAN", "program": "dft", "known_error": "In our tests on 74 crystals, none a known magnet or with a U, 83 quadrupole couplings lay typically 10% from the measured ones, but small ones can be far off, and in four salts with nearly degenerate d orbitals Fe's Mössbauer splittings were mostly 1.6 to 3 times too large."}, "notes": ["The gradients are for atoms at rest. Vzz is the tensor's principal value of largest size.", "The gradients are those of the magnetic state, whose order, uneven filling of the orbitals or slight distortion can give a site a gradient or an asymmetry that the structure's symmetry forbids. Where it makes a site's atoms differ, the largest is given.", "The remaining notes are on the crystal's structure and ground state.", "r²SCAN puts the magnetic metals Cr, Fe and Co too low in energy beside many of their compounds, so one that has been made can seem unstable, most of all where that element is among its competing phases.", "r²SCAN can give a metal moments that are too large, or that the real one lacks, and can choose the wrong order."], "caution": "The crystal's structure or ground state is in some doubt; see the notes after the results.", "structure": {"cell": {"a": 6.812}, "sites": [["Nb", "4a", 0, 0, 0], ["Fe", "16e", 0.6248, 0.6248, 0.6248], ["Ru", "4c", 0.25, 0.25, 0.25]], "relaxed_in": "r²SCAN", "starting_structure": "a calculated one from the Alexandria database"}, "values": {"sites": {"Nb": {"Vzz_1e21_V_per_m2": 0.0}, "Fe": {"Vzz_1e21_V_per_m2": -5.35, "asymmetry": 0.0, "Vzz_axis": "along ⟨111⟩"}, "Ru": {"Vzz_1e21_V_per_m2": 0.0}}}, "ground_state": {"method": "r²SCAN", "program": "dft", "energy_above_hull_meV_per_atom": 70, "magnetic_order": "ferrimagnetic"}, "notes_on_the_results": {"notes": ["Among the atoms of Fe, Vzz lies along 4 different directions.", "By Löwdin's projections, Fe's d orbitals hold 6.72 electrons, and dxy + dx²−y² − (dxz + dyz)/2 − dz² is −0.12, with z along the axis of Vzz. These counts move charge from anions to cations, so they compare only between sites with like neighbours, and to about 0.03 electron. A positive imbalance makes Vzz more positive, but uneven p orbitals, which aren't counted, often outweigh it.", "The remaining notes are on the crystal's structure and ground state.", "The ground state leaves out spin–orbit coupling, which is strong on Ru, and can change or remove the moments, and with them the order and any gap."]}, "run_times": {"this_property": ["r²SCAN single point with electric field gradients (6 atoms, 17×17×17 k-mesh, spin-polarised): 37 s on 16 vCPUs (AMD EPYC).", "r²SCAN single point with electric field gradients (6 atoms, 13×13×13 k-mesh, spin-polarised): 55 s on 4 vCPUs (AMD EPYC).", "r²SCAN single point (6 atoms, 10×10×10 k-mesh, spin-polarised): 37 s on 4 vCPUs (AMD EPYC).", "Together these used 16 vCPU-minutes."]}}